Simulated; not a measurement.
{"formula": "PtCu4Zn5", "space_group": "P4/mmm", "property": "orbital make-up of the electronic states", "method": {"name": "r²SCAN, with Löwdin's projections of the states", "program": "our DFT code", "known_error": "In our tests on 61 crystals, our DFT code and VASP agreed within 0.05 eV on a centre and 1 point on a share nine times in ten, but another choice of orbitals often changes a share by 10 to 60% of itself, and typically moves a centre by 0.1 eV, or by 0.3 for an early metal's d and 0.7 for a metal's p."}, "notes": ["Our DFT code projects the states on free atoms' orbitals, made orthogonal by Löwdin's method, and our own script averages over energy, so counts and shares are approximate.", "A shell's centre is the mean energy of the middle 80% of its filled states, over all its element's atoms, and its marks are the means around their 10% and 90% points. Its count includes its share of the bonds, so a formally empty shell has one too.", "In our tests against measurement (in arXiv:1505.05245 and arXiv:2007.11150), r²SCAN put the d states of Zn and Cd 1.6 to 3.2 eV too high.", "Energies are from the Fermi level, and states are counted down to −12 eV, or −17 for Zn 3d. A shell may have gaps between its marks, so its centre is a mean and needn't be a level. Weight in a distant band can pull a mark far out, and the centre too.", "Densities of states are of both spins, and are converged to about 5%, except beside narrow peaks and in dips. Those at the Fermi level are averaged over about 0.1 eV, so beside a steep edge they take in its tail.", "These states are calculated without spin–orbit coupling, which would split Pt 5d."], "caution": "Some of these results are doubtful; see the notes after them.", "values": {"filled_shells": {"Pt 5d": {"electrons_per_atom": 9.3, "centre_eV": -3.7, "lower_mark_eV": -6.5, "upper_mark_eV": -2.0}, "Cu 3d": {"electrons_per_atom": 9.8, "centre_eV": -3.44, "lower_mark_eV": -4.6, "upper_mark_eV": -2.7}, "Zn 3d": {"electrons_per_atom": 10.0, "centre_eV": -7.74, "lower_mark_eV": -8.2, "upper_mark_eV": -7.0}}, "states_at_the_fermi_level_per_eV_per_atom": 0.24, "mean_states_per_eV_per_atom_in_ranges_from_the_fermi_level": {"−1.5 to 0 eV": 0.28, "−0.3 to 0 eV": 0.24, "0 to 0.3 eV": 0.26, "0 to 1.5 eV": 0.22}, "shares_at_the_fermi_level_percent": {"Cu 3d": 11, "Pt 5d": 9, "Zn 3d": 1, "the rest": 79}, "states_at_the_fermi_level_per_eV_per_atom_of_its_element": {"Pt 5d": 0.22, "Cu 3d": 0.066, "Zn 3d": 0.007}}, "structure": {"cell": {"a": 2.911, "c": 15.083}, "sites": [["Pt", "1a", 0, 0, 0], ["Cu", "2g", 0, 0, 0.2092], ["Cu", "2g", 0, 0, 0.4029], ["Zn", "1d", 0.5, 0.5, 0.5], ["Zn", "2h", 0.5, 0.5, 0.1103], ["Zn", "2h", 0.5, 0.5, 0.3054]], "relaxed_in": "r²SCAN", "starting_structure": "a calculated one from the Alexandria database"}, "ground_state": {"method": "r²SCAN", "program": "our DFT code", "energy_above_hull_meV_per_atom": 26, "magnetic_order": "none"}, "notes_on_the_results": {"notes": ["Within 1.5 eV of the Fermi level the density of states, per eV and atom and averaged over about 0.1 eV, is highest (0.35) at the lower end of that range. Within 1.5 eV of the Fermi level it is lowest (0.17) at the upper end of that range.", "The rest of the states lies in shells that aren't named, such as most elements' outer s, or in no orbital, as between the atoms. At the Fermi level it is so large that the named shells are a poor description. Most metals' empty p shells aren't projected on, so their neighbours' counts and shares take in part of that weight."]}, "run_times": {"this_property": ["Our DFT code, r²SCAN single point with density of states (10 atoms, 432 k-points, 2,420-point k-mesh for the density of states): 17 s on 16 vCPUs (AMD EPYC)."]}}